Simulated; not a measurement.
{"material": "amorphous Hf₇₃Si₂₇ oxide", "nominal_atomic_percent": {"Hf": 24.33, "O": 66.67, "Si": 9.0}, "how_its_cells_were_made": "The learned potential PET-MAD-S 1.6 cooled 6 melts of about 100 atoms (starting temperature 4200 to 4500 K) at 93 to 98 K/ps, with its pressure corrected to DFT's, to 45% of their starting temperature, and then to 300 K in a few ps. VASP, in r²SCAN+rVV10 without spin, then relaxed each glass's atoms and volume at 0 K. Springs kept the hot anions from pairing. So fast a quench leaves more disorder than a real glass has, and the composition may really crystallise or unmix.", "cell": "Number 6 of 6. One cell's values scatter about the glass's.", "atoms_in_the_cell": {"Hf": 24, "O": 66, "Si": 9}, "structure": {"method": "A learned potential's quench, last relaxed in r²SCAN+rVV10 by our DFT code.", "cubic_cell_side_angstrom": 10.653, "positions_angstrom": {"Hf": [[2.71, 2.7, 4.41], [5.09, 4.88, 1.7], [4.08, 10.5, 6.16], [2.49, 3.08, 0.8], [8.14, 3.35, 6.45], [8.6, 1.12, 8.61], [10.28, 5.52, 0.98], [1.92, 5.42, 9.19], [1.88, 10.61, 0.94], [4.44, 7.8, 0.42], [4.99, 1.01, 9.53], [9.24, 5.39, 4.05], [7.15, 8.82, 9.42], [3.93, 7.36, 7.77], [10.38, 8.47, 9.75], [7.2, 2.11, 1.75], [2.1, 5.71, 2.93], [7.5, 7.77, 1.7], [4.42, 3.43, 7.22], [4.66, 0.04, 2.48], [9.15, 7.47, 6.65], [0.98, 2.48, 7.8], [7.36, 0.55, 5.05], [4.62, 7.4, 4.49]], "O": [[5.95, 3.39, 2.82], [5.06, 8.73, 3.08], [9.79, 2.25, 7.16], [3.78, 8.49, 6.04], [1.96, 4.78, 4.95], [10.5, 1.59, 9.4], [10.52, 8.06, 7.83], [6.47, 0.74, 3.13], [3.79, 9.68, 0.74], [9.0, 9.81, 9.02], [10.56, 6.22, 5.57], [3.12, 1.35, 1.86], [3.08, 3.88, 2.71], [6.84, 3.81, 0.52], [7.53, 7.51, 7.85], [8.65, 9.37, 5.72], [5.49, 2.92, 9.08], [5.25, 5.55, 3.8], [2.55, 2.74, 6.45], [2.9, 0.96, 9.82], [5.34, 7.89, 9.19], [1.66, 0.51, 7.45], [10.54, 8.85, 3.87], [1.62, 4.94, 0.74], [8.36, 5.5, 6.91], [6.85, 2.55, 5.02], [1.42, 9.64, 9.72], [9.85, 3.78, 0.19], [3.73, 0.81, 4.39], [6.33, 9.01, 0.62], [0.82, 4.57, 7.47], [8.54, 7.26, 4.56], [5.85, 10.04, 5.67], [8.56, 1.44, 0.25], [0.83, 7.16, 2.05], [2.78, 7.12, 4.11], [7.43, 4.78, 4.6], [6.05, 6.53, 1.08], [2.08, 9.58, 2.65], [9.26, 0.9, 4.45], [0.09, 9.43, 1.16], [8.59, 7.83, 0.02], [4.58, 3.54, 5.15], [0.17, 4.87, 2.87], [0.89, 2.16, 3.88], [5.6, 1.17, 0.8], [6.63, 5.43, 9.08], [8.05, 9.23, 3.0], [4.14, 3.91, 0.29], [9.63, 3.53, 4.96], [3.64, 6.38, 1.68], [3.02, 7.1, 9.7], [3.66, 9.65, 8.24], [6.64, 0.08, 9.03], [0.21, 6.48, 9.92], [2.08, 6.64, 7.13], [7.59, 1.3, 6.9], [8.67, 6.1, 2.16], [0.71, 1.74, 1.06], [4.52, 1.35, 7.47], [1.91, 3.36, 9.42], [6.27, 4.29, 6.92], [9.01, 2.64, 2.6], [7.98, 3.15, 8.75], [3.73, 5.07, 8.12], [5.53, 6.65, 6.63]], "Si": [[6.76, 3.88, 9.55], [10.04, 2.18, 0.21], [8.98, 8.81, 4.23], [1.26, 5.56, 6.21], [6.01, 3.98, 4.38], [2.35, 10.48, 8.7], [6.8, 5.89, 7.47], [0.73, 8.7, 2.51], [9.92, 2.26, 3.92]]}}, "density": {"method": "The volume that VASP's r²SCAN+rVV10 gave after the learned potential's quench.", "known_error": "It was 4% from the measured density (root mean square) in 45 oxide glasses and dense films.", "g_per_cm3": 7.68}, "thermal_conductivity": {"method": "Calculated by the harmonic theory of Allen and Feldman, in r²SCAN+rVV10 without spin, by our plane-wave PAW DFT code. That relaxed the cell's atoms again at its volume, to 0.003 eV/Å, and found its force constants by perturbation theory, at 500 eV and Γ. They were interpolated to 4×4×4 wavevectors, with the long-ranged forces of the Born charges. A mode's diffusivity sums its couplings to the others by the heat flux, and we gave that sum's delta function a Gaussian's standard deviation of 1.3 meV, which is four spacings of the lower half of the modes. The modes have Bose–Einstein statistics, and the structure is frozen at every temperature. Anharmonicity, the long free paths of sound waves, any electrons' heat and a film's interfaces are left out.", "known_error": "It usually reads low, and it failed its check on films. For about 55 bulk oxide glasses at room temperature, it gave a median 0.8 of the measured value, and 0.65 to 1.1 for eight in ten. About a quarter of those were measured as diffusivities, which we multiplied by our own heat capacities. For 19 oxide and nitride films the median was 0.8 too, but that range was 0.5 to 1.6, and it predicted the changes between one laboratory's films no better than assuming none. In–Zn and In–Ga–Zn oxides read 0.45 to 0.75, and no oxide of Hf or Zr could be checked. Other temperatures are nearly unchecked, and the cold values can be much lower still, as Si₃N₄'s was at 100 K.", "at_300_k_w_per_m_k": 0.735, "along_x_y_and_z_at_300_k_w_per_m_k": [0.713, 0.73, 0.762], "by_temperature_w_per_m_k": {"100 K": 0.362, "150 K": 0.495, "200 K": 0.599, "250 K": 0.677, "300 K": 0.735, "400 K": 0.811, "500 K": 0.855, "600 K": 0.883}}, "dielectric_response": {"method": "Perturbation theory in r²SCAN+rVV10 by our DFT code, on a shifted 2×2×2 mesh, with the ions' part from the harmonic modes at Γ. One soft mode can dominate that part in a cell.", "known_error": "These weren't themselves checked against measurements. In 356 oxide cells both constants were a median 2% above those of a method in VASP, whose static constant erred by about 25% against measured oxides. That one was 1.6 to 1.8 times too high for five of nine films with much La or Zr, and only 0.4 to 0.6 of the four highest measured constants, those of Nb₂O₅, SrTa₂O₆, LaLuO₃ and a bismuth borate.", "electronic_dielectric_constant": 3.82, "static_dielectric_constant": 14.1, "mean_born_charges_e": {"Hf": 4.86, "O": -2.26, "Si": 3.58}}, "run_times": ["r²SCAN+rVV10 relaxation, perturbation theory with a field and Allen–Feldman sums in our DFT code (99 atoms): 1,181 s on 16 vCPUs (AMD EPYC)."]}